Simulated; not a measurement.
{"series": "Sc through openings in monolayer 1T-HfS₂", "what_changes": "the opening", "about": "These values are gathered from the members' own records, and the series may have further members that aren't given here. A pair of members is compared in the methods that have both. The methods disagree on it if two put it in opposite orders, each by more than any stated margin, and it's otherwise too close to tell if one is within that margin. Signs are counted likewise. A percentage is null where the mean size is within the margin. Agreement between methods doesn't show that they're right.", "quantities": [{"quantity": "the barrier for one neutral atom to pass through, from where it lands on the upper face (0 where it falls into the opening; a low one can hide a deep trap, as it leaves out the energy to get away), in eV", "methods_and_checks": ["Plane-wave PAW DFT in our DFT code, on a neutral, free-standing sheet. r²SCAN+rVV10 (in TaS₂ and NbS₂, rev-vdW-DF2) relaxed the minima and paths, which the learned potential PET-MAD-S 1.6 proposed, and the other functionals are single points at its structures. The barriers are unchecked, as we found no measured one for a metal's passage through a known opening. Against related measurements, mostly on supported sheets or bulk crystals, r²SCAN+rVV10 missed two of our marks. Taking a top under the free atom's energy plus 0.3 eV as passable, it gave 4 of 5 reported outcomes (3 of them inferred with DFT's help), but not the only one that was blocked, Au at bilayer silica. For K on graphene it gave a binding 46% (0.46 eV) stronger, and a height just over 7% lower, than those on graphite, against marks of 25% and 7%. It met our marks on 6 bond lengths in graphene's holes (1.2% off on average; 4 are EXAFS fits of N-doped carbon powders) and on adatoms' sites and magnetism (5 of 6 right, but not Co's site). The search can miss a lower path or minimum. A second one, with other random starts and twice the effort, moved 5 of 58 random cases' barriers by over 0.1 eV: one down by 0.4 eV (53%), and four up by 8 to 14%. Another learned potential led DFT to a barrier over 0.1 eV lower in 2 of 27 (by 4 to 5%), and to such a deeper minimum in 1 of 28 (by 7% of its binding). Cells about twice as large moved 10 barriers by 0.05 eV on average (1.5% of their mean, but 45% of the smallest), and their binding energies by up to 7%, though the cases that depend most on the k-mesh weren't among them. In 4 cases VASP, on the same structures, differed by up to 0.02 eV in the barrier (at most 8%) and up to 0.13 eV in the binding energy (29% of that one)."], "members": [{"member": "no defect", "note": "In r²SCAN+rVV10 the cell's moment is 3 μB at the upper landing and 1 at the top, so the barrier assumes that the spin changes freely on the way. The finer k-mesh moved r²SCAN+rVV10's binding energy from 4.76 to 4.25 eV, so it probably depends on the cell's size too. On that mesh the guest leaves a band partly filled, which at this coverage costs an energy that a lone atom wouldn't pay.", "r²SCAN+rVV10": 3.37, "HSE06+rVV10": 3.27, "rev-vdW-DF2": 2.97, "RPBE": 2.99}, {"member": "one S vacancy in the upper face", "note": "The finer k-mesh moved r²SCAN+rVV10's barrier from 2.19 to 2.55 eV, so it probably depends on the cell's size too. On that mesh the guest leaves a band partly filled, which at this coverage costs an energy that a lone atom wouldn't pay.", "r²SCAN+rVV10": 2.55, "HSE06+rVV10": 2.48, "rev-vdW-DF2": 2.08, "RPBE": 2.21}, {"member": "two S vacancies, one in each face and as close as they can be", "r²SCAN+rVV10": 1.81, "HSE06+rVV10": 1.8, "rev-vdW-DF2": 1.58, "RPBE": 1.75}], "agreement": {"margin": 0.1, "all methods": {"on_each_member's_sign": {"disagree": 0}, "on_each_pair's_order": {"disagree": 0}}, "HSE06+rVV10 against r²SCAN+rVV10": {"on_each_member's_sign": {"disagree": 0}, "on_each_pair's_order": {"disagree": 0}, "mean_difference": -0.06, "mean_absolute_difference_as_percent_of_the_mean_size": 2.3, "mean_absolute_difference_in_changes_between_members_as_percent_of_their_mean_size": 5.8}, "rev-vdW-DF2 against r²SCAN+rVV10": {"on_each_member's_sign": {"disagree": 0}, "on_each_pair's_order": {"disagree": 0}, "mean_difference": -0.367, "mean_absolute_difference_as_percent_of_the_mean_size": 14.2, "mean_absolute_difference_in_changes_between_members_as_percent_of_their_mean_size": 15.4}, "RPBE against r²SCAN+rVV10": {"on_each_member's_sign": {"disagree": 0}, "on_each_pair's_order": {"disagree": 0}, "mean_difference": -0.26, "mean_absolute_difference_as_percent_of_the_mean_size": 10.1, "mean_absolute_difference_in_changes_between_members_as_percent_of_their_mean_size": 20.5}}}, {"quantity": "the atom's binding energy in the deepest minimum that was found at the opening with the sheet's atoms in their places, from the free atom (positive where it binds), in eV", "methods_and_checks": ["Plane-wave PAW DFT in our DFT code, on a neutral, free-standing sheet. r²SCAN+rVV10 (in TaS₂ and NbS₂, rev-vdW-DF2) relaxed the minima and paths, which the learned potential PET-MAD-S 1.6 proposed, and the other functionals are single points at its structures. The barriers are unchecked, as we found no measured one for a metal's passage through a known opening. Against related measurements, mostly on supported sheets or bulk crystals, r²SCAN+rVV10 missed two of our marks. Taking a top under the free atom's energy plus 0.3 eV as passable, it gave 4 of 5 reported outcomes (3 of them inferred with DFT's help), but not the only one that was blocked, Au at bilayer silica. For K on graphene it gave a binding 46% (0.46 eV) stronger, and a height just over 7% lower, than those on graphite, against marks of 25% and 7%. It met our marks on 6 bond lengths in graphene's holes (1.2% off on average; 4 are EXAFS fits of N-doped carbon powders) and on adatoms' sites and magnetism (5 of 6 right, but not Co's site). The search can miss a lower path or minimum. A second one, with other random starts and twice the effort, moved 5 of 58 random cases' barriers by over 0.1 eV: one down by 0.4 eV (53%), and four up by 8 to 14%. Another learned potential led DFT to a barrier over 0.1 eV lower in 2 of 27 (by 4 to 5%), and to such a deeper minimum in 1 of 28 (by 7% of its binding). Cells about twice as large moved 10 barriers by 0.05 eV on average (1.5% of their mean, but 45% of the smallest), and their binding energies by up to 7%, though the cases that depend most on the k-mesh weren't among them. In 4 cases VASP, on the same structures, differed by up to 0.02 eV in the barrier (at most 8%) and up to 0.13 eV in the binding energy (29% of that one)."], "members": [{"member": "no defect", "note": "The finer k-mesh moved r²SCAN+rVV10's binding energy from 4.76 to 4.25 eV, so it probably depends on the cell's size too. On that mesh the guest leaves a band partly filled, which at this coverage costs an energy that a lone atom wouldn't pay.", "r²SCAN+rVV10": 4.25, "HSE06+rVV10": 3.83, "rev-vdW-DF2": 4.41, "RPBE": 3.82}, {"member": "one S vacancy in the upper face", "note": "In r²SCAN+rVV10 a minimum away from the opening lies 0.21 eV deeper. The finer k-mesh moved r²SCAN+rVV10's barrier from 2.19 to 2.55 eV, so it probably depends on the cell's size too. On that mesh the guest leaves a band partly filled, which at this coverage costs an energy that a lone atom wouldn't pay.", "r²SCAN+rVV10": 4.32, "HSE06+rVV10": 4.11, "rev-vdW-DF2": 4.21, "RPBE": 3.7}, {"member": "two S vacancies, one in each face and as close as they can be", "note": "In r²SCAN+rVV10 a minimum away from the opening lies 0.15 eV deeper.", "r²SCAN+rVV10": 4.62, "HSE06+rVV10": 4.41, "rev-vdW-DF2": 4.6, "RPBE": 4.03}], "agreement": {"margin": 0.1, "all methods": {"on_each_member's_sign": {"disagree": 0}, "on_each_pair's_order": {"agree": 2}}, "HSE06+rVV10 against r²SCAN+rVV10": {"on_each_member's_sign": {"disagree": 0}, "on_each_pair's_order": {"agree": 2, "disagree": 0}, "mean_difference": -0.28, "mean_absolute_difference_as_percent_of_the_mean_size": 6.4, "mean_absolute_difference_in_changes_between_members_as_percent_of_their_mean_size": 56.8}, "rev-vdW-DF2 against r²SCAN+rVV10": {"on_each_member's_sign": {"disagree": 0}, "on_each_pair's_order": {"agree": 2, "disagree": 0}, "mean_difference": 0.01, "mean_absolute_difference_as_percent_of_the_mean_size": 2.2, "mean_absolute_difference_in_changes_between_members_as_percent_of_their_mean_size": 73.0}, "RPBE against r²SCAN+rVV10": {"on_each_member's_sign": {"disagree": 0}, "on_each_pair's_order": {"agree": 2, "disagree": 0}, "mean_difference": -0.547, "mean_absolute_difference_as_percent_of_the_mean_size": 12.4, "mean_absolute_difference_in_changes_between_members_as_percent_of_their_mean_size": 51.4}}}]}